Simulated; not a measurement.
{"formula": "WN2", "space_group": "Fd-3m", "property": "point defect", "of": {"defect": "Ta on W's site"}, "method": {"name": "r²SCAN supercell at one k-point, searched from several starting structures in PBEsol, relaxed in VASP, given its energies by single points in our DFT code, corrected for its size, and set against HSE06's band edges", "program": "VASP 6.6.1 for the supercells' structures, with our DFT code for their energies, our DFT code for the band edges and the permittivity, and pydefect 0.10.1 for the correction", "known_error": "Twenty-four acceptors' levels were 0.26 eV from measured ones on average, and mostly too deep; formation energies were 0.5 eV off for Schottky and Frenkel pairs, nearly all in halides, and a like calculation of neutral oxygen vacancies was 0.8 eV off. All those tests but the oxygen vacancies' had VASP's energies for the supercells, and not our DFT code's. The cells weren't relaxed again in our DFT code, which would usually change the energies only slightly."}, "notes": ["Charges from +1 to −1 were calculated, in a supercell of 48 atoms whose images lie 12.0 Å apart. There, at one mean-value k-point, away from Γ, VASP relaxed ten defect structures with PBEsol, and then, with r²SCAN, the best at each charge that the defect held. A relaxation stops, often at its first step in the second functional, once it is predicted to gain under 4 meV more in the first or 8 meV in the second, and that gain is counted. One that runs out of steps may have up to 50 meV left. The size correction (after Kumagai and Oba) uses a static permittivity of 24.", "Where Ta has a partly filled d or f shell, its levels are less sure, since r²SCAN misplaces such a shell.", "Spin–orbit coupling is left out, though it is strong in the 5d shell of Ta, so any level or spin that involves that shell is less sure."], "caution": "Some of these results are doubtful; see the notes after them.", "structure": {"origin_choice": 2, "cell": {"a": 8.504}, "sites": [["W", "8a", 0.125, 0.125, 0.125], ["N", "16c", 0, 0, 0]], "relaxed_in": "r²SCAN", "starting_structure": "a calculated one from the Materials Project"}, "values": {"host_band_gap_eV": 1.38, "stable_charges": [0, -1], "transition_levels": [{"charges": "0/-1", "above_valence_band_eV": 0.4, "below_conduction_band_eV": 0.97}], "formation_energy_with_fermi_level_at_valence_band_top_eV": {"+1": 2.52, "0": 1.95, "-1": 2.35}, "formation_energy_with_fermi_level_in_mid_gap_eV": 1.67, "growth_for_these_energies": {"chemical_potentials_from_elements_at_0_K_eV": {"Ta": -3.4, "W": -1.4}, "in_equilibrium_with": ["the phases into which the crystal would decompose, in its place", "solid W₂N₃ from the Materials Project", "solid Ta₃N₅ from the Materials Project"]}, "unpaired_electrons": {"0": 1, "-1": 0}}, "ground_state": {"method": "r²SCAN", "program": "our DFT code", "energy_above_hull_meV_per_atom": 166, "magnetic_order": "none"}, "notes_on_the_results": {"notes": ["Aligned by the mean electrostatic potential, HSE06's valence-band top lies 0.37 eV below r²SCAN's, and its conduction-band bottom 0.14 eV above r²SCAN's, whose gap is 0.87 eV with the supercell's settings. These values leave out spin–orbit coupling, which narrows the ground state's gap by 0.05 eV. Unless it is said below, a deep level stays put while those edges move, so its depth changes by that edge's shift.", "The formation energies and levels are from single points in our DFT code with r²SCAN, at the same k-point, on the structures that VASP relaxed: the perfect cell's and the defect's at charges of +1, 0 and −1. The elements' energies are our DFT code's too, as the chemical potentials are. The structures, the spins, the orbitals that decide which states count and the relaxation that follows a capture are VASP's. So are r²SCAN's own gap and band edges above.", "At a charge of −1, it has 4 N at 1.91 Å, where W had 4 N at 1.84 Å. At a charge of 0, with one unpaired electron and 47% of the atoms' spin on four N, it has 4 N at 1.90 to 1.93 Å, where W had 4 N at 1.84 Å.", "By these energies the crystal can't form from N₂ at 1000 K and 1 bar (−1.03 eV for N), so, of the growths that its competing phases allow, the one that needs the least of that gas is taken, whether or not it is the best. These energies put the crystal 163 meV per atom above its competing phases of other formulas, so it is taken as level with them, which narrows the chemical potentials' range or fixes them.", "The following capture's numbers are only for information, and aren't settled, since its level may in truth be shallow. At a charge of 0 the defect can capture an electron from the conduction-band bottom, which frees 0.98 eV. The atoms then move, by 1.4 amu^½ Å in mass-weighted distance, and give 0.16 eV to phonons, so the emission peaks at 0.82 eV. Of that relaxation, 0.12 eV is the correction for the cell's size, mostly for the ions' polarisation beyond it. The motion and its forces are only those within the cell. They relax too little within the cell for the phonons' energy to be told from noise, but by a classical estimate the band is 0.21 eV wide at half its height at 300 K. As it came, that energy is 113 meV, for a Huang–Rhys factor of 1.4, which is only for information. The two states' parabolas cross 1.1 eV up, which is the classical barrier to capture without light. Any error in HSE06's gap passes into these energies.", "No growth is in equilibrium with so unstable a crystal. Its own atoms' chemical potentials are on average 0.16 eV higher than those that are used, and one element's may be many times that, which would shift the formation energies, but not the levels.", "At a charge of +1, where it isn't stable, the last carriers may be the band's own, which only so small a cell holds near the defect. The depth of the level (0/−1) is nearly all the valence-band top's move to HSE06's and the size correction, so it may in truth be shallow. Only the nearest neighbours are listed, so longer bonds may be left out.", "The remaining notes are on the crystal's structure and ground state.", "The crystal's relaxation moved far from the starting structure.", "The crystal's relaxation began in space group I-42d with 6 atoms in the primitive cell, and ended within 0.03 Å of the higher symmetry of space group Fd-3m.", "Another structure of this formula, one from the Materials Project in space group P6_3/mmc, lies 59 meV per atom below the crystal.", "At its size, the gap in r²SCAN is typically 20 to 40% too narrow, by our tests, and can be under half the real one."]}, "run_times": {"this_property": ["Our DFT code, r²SCAN single point (6 atoms, 6×6×6 k-mesh): 8 s on 4 vCPUs (AMD EPYC).", "Our DFT code, HSE06 single point with band energies (6 atoms, 5×5×5 k-mesh, bands at 1 k-point): 33 s on 16 vCPUs (AMD EPYC).", "Our DFT code, HSE06 single point (6 atoms, 5×5×5 k-mesh): 28 s on 16 vCPUs (AMD EPYC).", "Our DFT code, r²SCAN single point with band energies (6 atoms, 5×5×5 k-mesh, bands at 4 k-points): 5 s on 4 vCPUs (AMD EPYC).", "Our DFT code, r²SCAN DFPT Γ-point phonons, permittivity and Born charges with their ground state (6 atoms, 5×5×5 k-mesh, 8×8×8 k-mesh for the density and further k-points of its own for the field's response): 36 s on 16 vCPUs (AMD EPYC).", "pydefect, finite-size charge corrections, 13 runs: 2 to 3 s each on 4 vCPUs, summing to 31 s.", "Our DFT code, r²SCAN single point, 4 runs (48 atoms, 1 k-point): from 41 s (charged cell) to 78 s (spin-polarised) on 4 vCPUs (Intel Xeon), summing to 3.4 min.", "Its runs, timed or not, include those on the perfect crystal, and any on an element, but not those behind its hull of competing phases."]}}